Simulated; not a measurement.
{"step": "TaI5* + H* → TaI4* + HI*", "face": "Al₃Ta(110)", "about": "Part of a network of reactions for the thermal atomic layer deposition of Al3Ta on itself. The slab was cut from the crystal at rev-vdW-DF2's lattice (a = 3.846, c = 8.550 Å), and is 8.1 Å thick, with its lowest 57% of atoms held and Al outermost. In rev-vdW-DF2 it had the lowest surface energy of 23 endings of 9 low-index faces that aren't polar, each in its smallest cell, at chemical potentials midway between those of the film's equilibria with its two neighbouring solids. In rev-vdW-DF2's tests of this slab with Cl, CO and an adatom, a finer k-mesh than the energies' moved an energy of adsorption by up to 0.01 eV (0.7%), a wider cell (where the site was the same) by 0.01 eV (0.6%), and more held layers by 0.04 eV (2.3%), where the percentages are of those energies' mean size.", "method": "Plane-wave PAW DFT in our DFT code. rev-vdW-DF2 made the structures and vibrations, from starts that learned potentials proposed, and r²SCAN+rVV10, optB88-vdW and RPBE are single points on those structures. optB88-vdW is close kin to rev-vdW-DF2, so their agreement shows little, and RPBE has no dispersion, so it binds large fragments too weakly. A star marks what is adsorbed. Each fragment is alone in its cell on a clean face, where a film that grows is crowded and rough. Energies are electronic, with no zero-point energy unless they say so. The slab is Al66Ta18, with its lowest 48 atoms held, in a cell of 1.40 nm² by 25 Å, with a dipole correction. Its k-mesh is 2×2 shifted for structures and 3×3 for energies, which are extrapolated from a Gaussian smearing of 0.2 eV. Each energy had a search for lower electronic states. rev-vdW-DF2's also tested for a magnet, and the other methods have spin only where it found one. Reactants and products are each at their lowest found, and apart, from runs that aren't among those timed here. For a metal complex that any cycle doses, a whole silane, H2, O2, O3 and N2O, that is only among the forms in which it lands from the gas.", "search": "The learned potential PET-MAD began 36 scans and 80 guesses with the bonds half made, and refined the lowest.", "known_errors": ["Against 9 binding energies of H, O and small molecules on Ru, Rh and Ir, derived from measurements, the mean absolute error was 0.33 eV (29% of the mean size) in rev-vdW-DF2, 0.49 (43%) in r²SCAN+rVV10, 0.33 (29%) in optB88-vdW and 0.29 (25%) in RPBE. In rev-vdW-DF2, all of them were too strong. RPBE's error is mostly that of NH₃ and two alkanes, which it binds too weakly or not at all. In rev-vdW-DF2, 7 differences between them of over 0.2 eV (0.61 on average) were 25% off, and 100% had the right sign. So rev-vdW-DF2 missed our pass mark (0.2 eV and 25%, with differences under 50% off and 85% right in sign). Trends between faces are barely tested. No measured case had a halogen, a precursor or a large ligand, or was on Mo or a compound.", "In all 26 whole reactions that were checked against tabulated enthalpies (of metal halides, carbonyls and RuO₄), all four methods put the way from the gaseous precursor to the film too far uphill, by a mean 1.6 to 1.9 eV a molecule (47% to 57% of the mean size). Their spread doesn't show this error, and how it's shared among the steps is unknown.", "A random 162 steps were searched again on PET-MAD alone, about three times as hard and from another seed. In rev-vdW-DF2 its top was over 0.1 eV lower (about 14% of a typical barrier) in 24, and that much higher in 11. Only 10 of the lower ones were converged saddles that lead to the products, and those were at most 0.5 eV lower.", "As a test of the program alone, VASP made r²SCAN+rVV10 single points on the same structures for 1099 steps of smaller fragments without spin. Its barriers differed from our DFT code's by a mean 0.004 eV (0.6% of their mean size), and by at most 0.03."], "outcome": "Its barrier is unknown, which doesn't show that the step is slow. The search with the potential found no path from these reactants to these products.", "reaction_energy_eV": {"rev-vdW-DF2": 0.03, "r²SCAN+rVV10": 0.24, "optB88-vdW": 0.11, "RPBE": 0.0, "range": "0.24 eV, of values near zero (0.21 eV without RPBE)", "signs": "too near zero to tell"}, "run_times": ["a search for a fragment's poses with the learned potential PET-MAD (90 atoms): 703 s on 16 vCPUs (Intel Xeon).", "a search for a step's saddles with the learned potential PET-MAD (91 atoms): 2,493 s on 16 vCPUs (Intel Xeon)."]}